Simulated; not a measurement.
{"formula": "MgCdGe2As4", "space_group": "I-4", "property": "point defect", "of": {"defect": "Al on Ge's site", "site": ["Ge", "2b", 0, 0, 0.5]}, "method": {"name": "HSE06 supercell at one k-point, with the atoms held where r²SCAN+rVV10 left them after a search in PBEsol, and corrected for its size", "program": "VASP 6.6.1, with our DFT code for the band gap and the permittivities, and pydefect 0.10.1 for the correction", "known_error": "Only two deep acceptors' levels were checked, which were 0.06 and 0.13 eV deeper than measured."}, "notes": ["Only the nearest neighbours are listed, so longer bonds may be left out.", "A shallow level's depth isn't the hybrid's own, since the model takes its mass and permittivity from the study in r²SCAN."], "caution": "Some of these results are doubtful; see the notes after them.", "structure": {"cell": {"a": 5.949, "c": 11.142}, "sites": [["Mg", "2a", 0, 0, 0], ["Cd", "2c", 0, 0.5, 0.25], ["Ge", "2b", 0, 0, 0.5], ["Ge", "2d", 0, 0.5, 0.75], ["As", "8g", 0.2232, 0.2532, 0.6232]], "relaxed_in": "r²SCAN+rVV10", "starting_structure": "a calculated one from the Open Quantum Materials Database"}, "values": {"host_band_gap_eV": 1.11, "stable_charges": [0, -1], "transition_levels": [{"charges": "0/-1", "above_valence_band_eV": 0.02, "below_conduction_band_eV": 1.09, "kind": "shallow acceptor"}]}, "ground_state": {"method": "r²SCAN+rVV10", "program": "our DFT code", "energy_above_hull_meV_per_atom": 6, "magnetic_order": "none"}, "notes_on_the_results": {"notes": ["Charges from +1 to −1 were calculated, in a supercell of 48 atoms whose images lie 10.9 Å apart. There, at one mean-value k-point, away from Γ, VASP relaxed nine defect structures with PBEsol, and then, with r²SCAN+rVV10, the best at each charge that the defect held. A relaxation stops, often at its first step in the second functional, once it is predicted to gain under 4 meV more in the first or 8 meV in the second, and that gain is counted. One that runs out of steps may have up to 50 meV left. The size correction (after Kumagai and Oba) uses a static permittivity of 13.7 to 13.9 by axis. Of two sites it is on the one that is lowest at a charge of −1, by 0.01 eV in PBEsol. Its other charges were started only there, and on another site its levels may differ.", "VASP then ran HSE06 on two of the defect's structures and on the perfect cell, with the atoms held. Those are the states that were stable in r²SCAN or might become so, and the hybrid hasn't tested any other charge. The valence-band top is the perfect cell's highest level, moved by r²SCAN's step from its k-point to the true top, and the gap of 1.1 eV is HSE06's by our DFT code.", "As the Fermi level rises through the gap, the defect's charge goes from 0 to −1. (0/−1) is shallow: no deeper state of its hole was found, and a hydrogen-like model with a calculated band mass of 0.33 free-electron masses binds it by roughly 0.024 eV. No positive state was found to be stable in the gap.", "Counting from the valence-band top, the study from r²SCAN+rVV10's energies, in the same gap, has (0/−1) shallow, about 0.024 eV from the valence-band top by a hydrogen-like model.", "At a charge of −1, it has 4 As at 2.43 Å, where Ge had 4 As at 2.43 Å.", "The remaining notes are on the crystal's structure and ground state.", "At its size, the gap in r²SCAN+rVV10 is typically 20 to 40% too narrow, by our tests, and can be under half the real one."]}, "run_times": {"this_property": ["Our DFT code, r²SCAN single point, 2 runs (8 atoms): 10 s (4×4×4 k-mesh) and 13 s (200 k-points) on 4 vCPUs.", "Our DFT code, r²SCAN single point with band energies, 3 runs (8 atoms): from 9 s (128 k-points, bands at 3 k-points) to 23 s (128 k-points, bands at 97 k-points) on 4 vCPUs, summing to 45 s.", "Our DFT code, HSE06 single point with band energies (8 atoms, 75 k-points, bands at 2 k-points): 60 s on 16 vCPUs (AMD EPYC).", "Our DFT code, r²SCAN DFPT Γ-point phonons, permittivity and Born charges with their ground state (8 atoms, 200 k-points, further k-points of its own for the field's response): 2.7 min on 16 vCPUs (AMD EPYC).", "pydefect, finite-size charge corrections, 9 runs: 2 to 3 s each on 4 vCPUs, summing to 21 s.", "Its runs, timed or not, include those on the perfect crystal, and the semilocal search for the defect's structures."]}}